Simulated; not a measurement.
{"formula": "Zn2CrTa2O8", "space_group": "P-1", "property": "altermagnetism and spin splitting", "method": {"name": "r²SCAN+U (U = 1 eV on Cr)", "program": "dft", "known_error": "Its classing of a given order agreed with a second analysis for all 137 antiferromagnets in our tests, so it is as sure as the calculated order and structure."}, "notes": ["The values leave out spin–orbit coupling.", "The remaining notes are on the crystal's structure and ground state.", "In our tests on oxides, the gap in r²SCAN with a U missed measured ones by 0.5 eV on average, and was about as often too wide as too narrow.", "r²SCAN+U can choose the wrong magnetic order, or give one to a crystal that really has none."], "structure": {"cell": {"a": 5.205, "b": 5.946, "c": 9.985, "alpha": 104.79, "beta": 90.94, "gamma": 91.24}, "sites": [["Zn", "2i", 0.2379, 0.0677, 0.4398], ["Zn", "2i", 0.2652, 0.6269, 0.5581], ["Cr", "2i", 0.248, 0.8578, 0.0029], ["Ta", "2i", 0.2292, 0.4708, 0.234], ["Ta", "2i", 0.2666, 0.2133, 0.7645], ["O", "2i", 0.0671, 0.7085, 0.1455], ["O", "2i", 0.067, 0.4137, 0.6388], ["O", "2i", 0.0687, 0.2149, 0.1204], ["O", "2i", 0.1347, 0.9452, 0.6128], ["O", "2i", 0.3624, 0.3454, 0.3869], ["O", "2i", 0.414, 0.052, 0.882], ["O", "2i", 0.4365, 0.7923, 0.3644], ["O", "2i", 0.4427, 0.5153, 0.8539]], "relaxed_in": "r²SCAN+U (U = 1 eV on Cr)", "starting_structure": "a calculated one from the Materials Project"}, "values": {"is_altermagnet": false, "largest_spin_moment_within_a_sphere_μB": 3.07}, "ground_state": {"method": "r²SCAN+U", "program": "dft", "energy_above_hull_meV_per_atom": 73, "magnetic_order": "antiferromagnetic"}, "notes_on_the_results": {"notes": ["In the calculated order, spins are opposed in all of the Cr–Cr pairs at 3.10 Å and in all at 3.12 Å. The real crystal's pattern can be another.", "It isn't an altermagnet, since an inversion takes one spin's atoms to the other's, which makes the two spins' bands the same at every k-point. None of the orders that were searched is one."]}}